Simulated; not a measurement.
{"formula": "SrNbO3", "space_group": "P4/mbm", "property": "electric field gradients and quadrupole couplings", "method": {"name": "r²SCAN", "program": "dft", "known_error": "In our tests on 74 crystals, 83 quadrupole couplings of various elements lay typically 10% from the measured ones, and within 25% four times in five, though small ones can be far off."}, "notes": ["The remaining notes are on the crystal's structure and ground state.", "A measured crystal that otherwise matches it is reported with a distortion to a lower symmetry, which the calculated one lacks."], "caution": "Some of these results are doubtful; see the notes after them.", "values": {"sites": null}, "structure": {"cell": {"a": 5.678, "c": 4.06}, "sites": [["Sr", "2c", 0, 0.5, 0.5], ["Nb", "2a", 0, 0, 0], ["O", "2b", 0, 0, 0.5], ["O", "4g", 0.2189, 0.7189, 0]], "relaxed_in": "r²SCAN", "starting_structure": "a calculated one from the Alexandria database"}, "ground_state": {"method": "r²SCAN", "program": "dft", "energy_above_hull_meV_per_atom": 0, "magnetic_order": "none"}, "notes_on_the_results": {"notes": ["The gradients are for atoms at rest. Vzz is the tensor's principal value of largest size, in 10²¹ V/m², and η its asymmetry. C_Q is the size of eQVzz/h, for ⁹³Nb, which has spin 9/2 and Q = −320 mb (Stone, IAEA, INDC(NDS)-0833, 2021). A site's number counts its element's sites in the structure's order. None is given as a value, since a gradient at Nb didn't settle.", "The gradient at Nb didn't settle, since its Vzz of about +0.43 changes by 0.12 on a coarser mesh of k-points.", "Vzz at other sites: Sr +4.67, O1 −0.19, O2 +0.15.", "At another element's site that isn't called unsure, a coarser mesh of k-points may change the gradient by up to a quarter, or by 0.04 × 10²¹ V/m² where it is small."]}, "run_times": {"this_property": ["r²SCAN single point with electric field gradients (10 atoms, 2,800 k-points): 11 s on 16 vCPUs (AMD EPYC).", "r²SCAN single point with electric field gradients (10 atoms, 1,408 k-points): 20 s on 4 vCPUs (AMD EPYC).", "Together these used 4.3 vCPU-minutes."]}}